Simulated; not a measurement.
{"formula": "Li4OsH6", "space_group": "R-3c", "property": "lattice thermal conductivity", "of": {"temperature_K": 300}, "method": {"name": "the phonons' Boltzmann equation with three-phonon, four-phonon and isotope scattering, and wave-like tunnelling between branches, on forces from r²SCAN", "program": "The DFT code, and phono3py 4.13, with our own scripts for the force constants, the four-phonon rates and the isotopes' scattering", "known_error": "In our test of r²SCAN near 300 K on 7 crystals with such strongly damped phonons, it was typically a factor of 1.4 from the measured value, and mostly too low. None of those was a metal or a magnet, or held hydrogen. Our first tests had four-phonon rates from the quartic constants alone. With this record's method, on r²SCAN's or r²SCAN+rVV10's forces from the DFT code, 68 crystals' conductivities near 300 K lay a median of 12% above their measured values, and missed them by a factor of 1.3 on average. Most of those have no molecular ion."}, "notes": ["The crystal is taken as perfectly ordered, and any mixing of its elements on one kind of site, as in a solid solution, would usually lower the conductivity, and greatly if their masses differ widely.", "The conductivity is a mean over directions, for the perfect lattice as it is at 0 K, whether or not that survives to this temperature.", "The force constants were fitted to the forces in 64 randomly displaced supercells, with Born charges found by perturbation theory with r²SCAN.", "The strongest bonds set the cubic forces' share, which says little of a loosely held atom.", "The carriers' medians are weighted by the heat that each mode carries, and that of the free path needn't be the product of the other two. These medians follow whichever modes still carry the heat, so more scattering can raise them.", "Branches are counted from the lowest at each wavevector.", "The phonons' mesh has 375 wavevectors, and a listed mode's share of the heat is that of all its equivalent wavevectors together. The modes nearest Γ also stand for the longer waves that the mesh misses, so their shares, and those of the lowest frequencies, depend on the mesh. The four-phonon rates are sampled at random, so the lifetime and share of a mode that is scattered mostly that way can be far off.", "Tunnelling between branches is in the conductivity, and is left out of the shares of the heat and of the medians.", "Hydrogen's zero-point motion is large, and its effect on the force constants is left out. In our test, r²SCAN gave LiH 1.5 times its measured conductivity, and NaH 3 times a pressed pellet's.", "An element's sites are numbered in the order in which the structure lists them.", "Wavevectors q are in the reciprocal axes of the conventional cell.", "The values leave out spin–orbit coupling.", "The remaining notes are on the crystal's structure and ground state.", "The gap in r²SCAN is typically 20 to 30% too narrow, by our tests.", "With spin–orbit coupling a gap in r²SCAN is usually too narrow, so it needn't be nearer the real one than the gap without."], "caution": "Some of these results are doubtful; see the notes after them.", "structure": {"cell": {"a": 8.201, "c": 10.082}, "sites": [["Li", "6a", 0, 0, 0.25], ["Li", "18e", 0.4022, 0, 0.25], ["Os", "6b", 0, 0, 0], ["H", "36f", 0.0461, 0.1892, 0.4015]], "relaxed_in": "r²SCAN", "starting_structure": "a calculated one from the Materials Project"}, "values": {"conductivity_W_per_m_K": 3.9, "conductivity_by_axis_W_per_m_K": {"a": 3.4, "b": 3.4, "c": 4.9}, "isotopically_pure_conductivity_W_per_m_K": 4.0, "conductivity_in_100_nm_grains_W_per_m_K": 3.2, "conductivity_by_axis_within_one_100_nm_grain_W_per_m_K": {"a": 2.8, "b": 2.8, "c": 4.0}, "frequency_below_which_heat_is_carried_in_100_nm_grains_cm-1": {"50%": 66, "90%": 192}, "percent_of_heat_by_the_lowest_three_branches_in_100_nm_grains": 70, "lattice_thermal_diffusivity_mm2_per_s": 1.5, "isochoric_heat_capacity_MJ_per_m3_K": 2.53, "heat_carriers": {"median_free_path_nm": 18, "median_speed_km_per_s": 2.6, "median_lifetime_ps": 6.6, "percent_of_heat_capacity_that_carries_half_the_heat": 1.9}, "frequency_below_which_heat_is_carried_cm-1": {"50%": 61, "90%": 174}, "percent_of_heat_by_frequency_cm-1": {"0 to 50": 38, "50 to 100": 43, "100 to 150": 8, "150 to 200": 5, "200 to 250": 2, "250 to 300": 1, "over 300": 4}, "percent_of_heat_by_branch": {"1": 24, "2": 27, "3": 23, "4": 5, "5": 5, "6": 2, "7 to 66": 13}, "modes_that_carry_the_most_heat": [{"branch": 3, "at": "q = (1/5, 0, 0)", "equivalent_wavevectors": 6, "frequency_cm-1": 38, "speed_km_per_s": 3.9, "lifetime_ps": 12, "percent_of_heat": 3.6}, {"branch": 2, "at": "q = (0, 1/5, 1/5)", "equivalent_wavevectors": 6, "frequency_cm-1": 34, "speed_km_per_s": 3.7, "lifetime_ps": 15, "percent_of_heat": 3.0}, {"branch": 2, "at": "q = (1/5, 0, 0)", "equivalent_wavevectors": 6, "frequency_cm-1": 27, "speed_km_per_s": 2.9, "lifetime_ps": 17, "percent_of_heat": 2.6}, {"branch": 1, "at": "q = (1/5, 1/5, 1/5)", "equivalent_wavevectors": 12, "frequency_cm-1": 42, "speed_km_per_s": 3.0, "lifetime_ps": 12, "percent_of_heat": 2.6}, {"branch": 3, "at": "q = (1/5, 0, 1/5)", "equivalent_wavevectors": 6, "frequency_cm-1": 39, "speed_km_per_s": 3.8, "lifetime_ps": 12, "percent_of_heat": 2.5}, {"branch": 2, "at": "q = (1/5, 0, 1/5)", "equivalent_wavevectors": 6, "frequency_cm-1": 35, "speed_km_per_s": 3.9, "lifetime_ps": 10, "percent_of_heat": 2.4}, {"branch": 3, "at": "q = (0, 1/5, 1/5)", "equivalent_wavevectors": 6, "frequency_cm-1": 43, "speed_km_per_s": 3.9, "lifetime_ps": 9.6, "percent_of_heat": 2.2}, {"branch": 1, "at": "q = (0, 1/5, 1/5)", "equivalent_wavevectors": 6, "frequency_cm-1": 27, "speed_km_per_s": 2.6, "lifetime_ps": 21, "percent_of_heat": 2.1}], "heat_capacity_weighted_anharmonic_linewidth_percent_of_frequency": 4.2, "cubic_forces_at_classical_thermal_displacements_percent_of_harmonic": 21, "four_phonon_percent_of_heat_carrying_phonons_scattering": 20, "tunnelling_percent_of_conductivity": 9}, "ground_state": {"method": "r²SCAN", "program": "dft", "energy_above_hull_meV_per_atom": 0, "magnetic_order": "none"}, "notes_on_the_results": {"notes": ["The isotopes' scattering is by Tamura's formula, with each atom's density of modes from our own sum over 15,151 wavevectors, in place of phono3py's widths.", "The four-phonon rates are our own sum of the golden rule. Beside the quartic constants, their amplitude has the cubic ones in second order, which cancel much of the quartic term where stiff bonds swing.", "Resonances, which the three-phonon rates already count, are subtracted from the four-phonon ones, and a rate that then falls below zero is set to zero.", "The conductivity would be 25% higher without four-phonon scattering, and 1% lower in the relaxation-time approximation.", "Our own correction for the longest sound waves, which phono3py's mesh samples poorly, gives 10% of the conductivity.", "The grains' walls are taken to scatter every phonon. The conductivity in grains includes 0.36 W/(m K) of tunnelling, which was calculated again with the walls' scattering added to the modes' widths. The values by axis within one grain include tunnelling.", "Tunnelling isn't calculated again for the mean values without four-phonon scattering and with one isotope of each element, but is held at 0.36 W/(m K).", "By the fitted force constants, the lowest optical mode at Γ is 122 cm⁻¹, moving the atoms mostly perpendicular to c, with 87% of its kinetic energy on Os and 11% on Li (11% on Li2); and the lowest mode of the waves that double the cell, at q = (0, 1/2, 1), is 52 cm⁻¹, with 88% of its kinetic energy on Os. A mode can be low because its atoms are heavy, so these shares needn't show which atom is held most loosely.", "At 300 K its phonons are strongly damped. Heat then also shifts their frequencies, which is left out, and can change the value by a third or more.", "A separate calculation of its harmonic spectrum, by frozen waves, found no imaginary mode at its own wavevectors."]}, "run_times": {"this_property": ["Drawing of randomly displaced supercells: 3 s on 4 vCPUs (AMD EPYC).", "r²SCAN single point, 68 runs: from 5 s (66 atoms, 2×2×2 k-mesh) to 14 s (110 atoms, 16 k-points) on 16 vCPUs (AMD EPYC), summing to 8.9 min.", "r²SCAN DFPT permittivity and Born charges with their ground state (22 atoms, 54 k-points, further k-points of its own for the field's response): 10 s on 16 vCPUs (AMD EPYC).", "phono3py and our own script, phonon Boltzmann transport with three-phonon scattering and randomly sampled four-phonon processes, after a fit of force constants to given forces (22 atoms, 375 three-phonon q-points): 19 min on 16 vCPUs (AMD EPYC).", "Together these used 7.5 vCPU-hours."]}}